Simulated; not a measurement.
{"formula": "InGa3P4", "space_group": "P-43m", "property": "point defect", "of": {"defect": "Mg on Ga's site"}, "method": {"name": "r²SCAN supercell at one k-point, searched from several starting structures in PBEsol, corrected for its size, and set against HSE06's band edges", "program": "VASP 6.6.1, with our DFT code for the band edges and the permittivity, and pydefect 0.10.1 for the correction", "known_error": "Twenty-four acceptors' levels were 0.26 eV from measured ones on average, and mostly too deep; formation energies were 0.5 eV off for Schottky and Frenkel pairs, nearly all in halides, and a like calculation of neutral oxygen vacancies was 0.8 eV off."}, "notes": ["Charges from +1 to −1 were calculated, in a supercell of 48 atoms whose images lie 9.6 Å apart. There, at one mean-value k-point, away from Γ, VASP relaxed seven defect structures with PBEsol, and then, with r²SCAN, the best at each charge that the defect held. A relaxation stops, often at its first step in the second functional, once it is predicted to gain under 4 meV more in the first or 8 meV in the second, and that gain is counted. One that runs out of steps may have up to 50 meV left. The size correction (after Kumagai and Oba) uses a static permittivity of 11.9.", "Only the nearest neighbours are listed, so longer bonds may be left out.", "The remaining notes are on the crystal's structure and ground state.", "The gap in r²SCAN is typically 20 to 30% too narrow, by our tests."], "caution": "Some of these results are doubtful; see the notes after them.", "values": {"host_band_gap_eV": 2.04, "stable_charges": [0, -1], "transition_levels": [{"charges": "0/-1", "above_valence_band_eV": 0.06, "below_conduction_band_eV": 1.99, "kind": "shallow acceptor"}], "formation_energy_with_fermi_level_at_valence_band_top_eV": {"0": 1.24, "-1": 1.29}, "formation_energy_with_fermi_level_in_mid_gap_eV": 0.27, "growth_for_these_energies": {"favours_the_defect": "most", "chemical_potentials_from_elements_at_0_K_eV": {"Mg": -1.25, "Ga": -0.86}, "in_equilibrium_with": ["the phases into which the crystal would decompose, in its place", "solid InP from the Materials Project", "solid Mg₃P₂ from the Materials Project", "solid MgP₄ from the Materials Project"]}}, "structure": {"cell": {"a": 5.566}, "sites": [["In", "1a", 0, 0, 0], ["Ga", "3c", 0, 0.5, 0.5], ["P", "4e", 0.2602, 0.2602, 0.2602]], "relaxed_in": "r²SCAN", "starting_structure": "an ordered model of a disordered alloy, made by putting other elements into a structure from the Materials Project or the Crystallography Open Database and relaxing it with the learned potential PET-OMat"}, "ground_state": {"method": "r²SCAN", "program": "our DFT code", "energy_above_hull_meV_per_atom": 25, "magnetic_order": "none"}, "repeats": [{"of": "the study of a defect", "report": ["With r²SCAN, our DFT code recomputed the charge states that are stable or nearly so, on VASP's structures, with its own PAW files and elemental energies. The conditions of growth, the permittivity and HSE06's shift of the band edges weren't recomputed. Our DFT code's orbitals weren't examined, so VASP's runs decide which states count, and which of them move with a band edge. VASP's values are in brackets. Counting from the valence-band top, it has (0/−1) shallow, about 0.058 eV from the valence-band top by a hydrogen-like model (shallow, about 0.058 eV from the valence-band top by a hydrogen-like model). The defect's formation energy in mid-gap is 0.29 eV (0.27 eV). A shallow level comes from our DFT code's own mass, but the search for a deeper state wasn't repeated.", "VASP finds no donor level, and the states that our DFT code repeated give none. A shallow level is a hydrogen-like estimate from our DFT code's own mass, and the search for a deeper state wasn't repeated.", "The repeat doesn't remove any doubt that the notes give."], "run_times": {"this_calculation": ["Our DFT code, r²SCAN single point, 2 runs (48 atoms, 1 k-point): 13 s and 16 s (charged cell) on 4 vCPUs (AMD EPYC).", "pydefect, finite-size charge corrections: 2 s on 4 vCPUs (Intel Xeon).", "Our DFT code, r²SCAN single point with band energies (8 atoms, 108 k-points, bands at 26 k-points): 8 s on 4 vCPUs (AMD EPYC).", "Together these used 2.6 vCPU-minutes."]}}], "notes_on_the_results": {"notes": ["Aligned by the mean electrostatic potential, HSE06's valence-band top lies 0.25 eV below r²SCAN's, and its conduction-band bottom 0.20 eV above r²SCAN's, whose gap is 1.59 eV with the supercell's settings. Unless it is said below, a deep level stays put while those edges move, so its depth changes by that edge's shift.", "The level (0/−1) is shallow: no deeper state of its hole was found by a search that began in PBEsol, and a hydrogen-like model with a calculated band mass of 0.6 free-electron masses binds it by roughly 0.058 eV.", "At a charge of −1, it has 4 P at 2.48 Å, where Ga had 4 P at 2.38 Å.", "These energies put the crystal 25 meV per atom above its competing phases of other formulas, which is within the functional's error, so it is taken as level with them, which narrows the chemical potentials' range or fixes them.", "These numbers aren't settled, and are only for information. With the Fermi level at the valence-band top, the formation energy came out at 2.44 eV at a charge of +1.", "With the Fermi level less than 0.75 eV below the conduction-band bottom its energy is below zero, so it would form until it had pushed the Fermi level back."]}, "run_times": {"this_property": ["Our DFT code, r²SCAN single point (8 atoms, 54 k-points): 6 s on 4 vCPUs (AMD EPYC).", "Our DFT code, HSE06 single point with band energies (8 atoms, 54 k-points, bands at 1 k-point): 13 s on 16 vCPUs (AMD EPYC).", "Our DFT code, r²SCAN single point with band energies (8 atoms, 108 k-points, bands at 4 k-points): 6 s on 4 vCPUs (AMD EPYC).", "Our DFT code, r²SCAN DFPT Γ-point phonons, permittivity and Born charges with their ground state (8 atoms, 5×5×5 k-mesh, 7×7×7 k-mesh for the density and further k-points of its own for the field's response): 20 s on 16 vCPUs (AMD EPYC).", "pydefect, finite-size charge corrections, 7 runs: 2 s each on 4 vCPUs (Intel Xeon), summing to 14 s.", "Its runs, timed or not, include those on the perfect crystal, and any on an element, but not those behind its hull of competing phases."]}}